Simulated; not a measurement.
{"title": "On β-PbF₂(111), one Pb atom takes 1 Cl in exchange for the surface's halide", "sort": "ligand exchange", "process": "A model of a step in thermal atomic layer etching. Materials and reagents are varied systematically, so this pair needn't be a known or workable etch.", "surface": "β-PbF₂(111). The reacting atom is one of the top Pb atoms, chosen for its low coordination. It starts with 7 F as neighbours, of which no F is terminal.", "notation": "Each energy is that of its equation's right side less the left, so it's negative where energy is released. What isn't in square brackets is a gas.", "series": [{"series": "On fluorides and fluorinated surfaces, a metal atom takes 1 Cl in exchange for the surface's halide", "what_changes": "the surface", "here": "β-PbF₂(111)"}, {"series": "On the (111) face of a fluorite difluoride, a metal atom takes 1 Cl in exchange for the surface's halide", "what_changes": "the compound", "here": "PbF₂"}, {"series": "On β-PbF₂(111), one Pb atom takes 1 of an anionic ligand in exchange for the surface's halide", "what_changes": "the ligand", "here": "Cl"}, {"series": "On β-PbF₂(111), one Pb atom takes one Cl after another", "what_changes": "their number", "here": 1}], "method": {"slab": "The slab was cut from the crystal, at r²SCAN+rVV10's lattice, as a stoichiometric and nonpolar one whose ending the learned potential PET-MAD chose. Both its sides were relaxed in r²SCAN+rVV10 before its lowest atoms were held. For this record DFT relaxed all but the 18 held atoms of the slab's 81 (Pb₂₇F₅₄), in a periodic cell of 12.50 by 12.50 Å at 60° (1.35 nm²) that is 27.5 Å high.", "dft": "Plane-wave PAW DFT in our DFT code, with a cutoff of 570 eV (around which the plane waves fade out), the Γ point alone, Gaussian smearing of 0.02 eV and a dipole correction. Each gas is one molecule in a box, at the same cutoff. Structures were converged on r²SCAN+rVV10's own forces, to 0.03 eV/Å unless a doubt says otherwise, by our optimiser, in which a learned potential only chooses the next point. Each energy is then a single point with a search for lower electronic states, magnetic ones included. The values in HSE06-D3(BJ), rev-vdW-DF2, RPBE and ωB97M-V are such single points on r²SCAN+rVV10's structures, and not those methods' own minima or saddles. RPBE has no dispersion term, so can put a state that dispersion binds, as it does a large adsorbed molecule, far too high.", "search": "Each changed surface was searched with the potential PET-MAD-S 1.6, learned from r²SCAN without spin, with D3(BJ) added, in 144 to 528 relaxations from random starts, short hot dynamics, ligands placed anew and hops of anions. Only forms in which every ligand is whole and bonded to the reacting atom, and no other metal atom has moved by over 1.6 Å, were counted. Those counts include a deeper search, from new starts and with more moves of anions, for the surface without its Pb atom and 2 F. The vacancy was also searched without the limit on moves, which gained 0.1 eV at most. Molecules' shapes and spins were searched with the learned potential OrbMol-v2. DFT relaxed the lowest one or few of each, and its own lowest is given. A lower form may exist.", "crystal": "The bulk crystal is PbF₂ in the space group Fm-3m, relaxed in r²SCAN+rVV10, with a 6×6×6 mesh of k-points."}, "known_errors": ["This sort missed our check against the temperatures at which chlorosilanes and TiCl₄ begin to etch fluoride powders, which tests only an order. Over 17 cases, the energy of an atom's whole removal from one flat face in r²SCAN+rVV10 put 28 of 38 like pairs (74%) in the measured order, where the mark was 75% and chance gives 50%. Those cases rest on seven slabs, and no other ligand or sort of surface was tested.", "A search with twice the effort and another seed led DFT to a form of one of the changed surfaces over 0.1 eV lower in 11 of 46 repeated cases (by up to 1.33 eV). Those repeats were made without any deeper search. On halides, slabs with 1.5 to 2.1 times the atoms changed 12 cases' energies by 0.076 eV on average (2.1% of their mean size), and by at most 0.22. VASP, on the same structures and where it found the same total moments, changed 26 cases' energies by 0.035 eV on average (1.3% of their mean size), and by at most 0.18. A finer k-mesh changed 24 cases' energies by 0.007 eV on average (0.2% of their mean size), and by at most 0.08.", "With two or more ligands on the atom, one search alone can miss a far lower form. ", "Molecules and crystals passed our check of the changes between like cases, against measured or tabulated enthalpies, which include the vibrations that these energies lack. r²SCAN+rVV10's mean errors, with their shares of the enthalpies' mean size, were 0.17 eV (5%) for 19 sublimations of halides, 0.10 eV (9%) for 13 gaseous dimers and adducts, 0.31 eV (33%) for 9 gas reactions that each exchange two to four F for Cl (half of it from InF₃ alone) and 0.33 eV (35%) for 4 reactions that form gaseous acetylacetonates. In the first two groups its values mostly lie above the enthalpies. On r²SCAN+rVV10's structures the four shares were 4, 8, 50 and 52% in HSE06-D3(BJ); 11, 10, 39 and 46% in rev-vdW-DF2; 43, 42, 41 and 53% in RPBE; 4, 5, 35 and 24% in ωB97M-V.", "Energies are electronic ones, extrapolated to no smearing, with no zero-point, thermal or entropy terms and no spin–orbit coupling. They hold for this slab and coverage, and the slab's size wasn't varied for this case.", "These are differences between minima. No barrier was calculated, nor any decomposition of the ligands, and each gas is the one written molecule, though some would condense or form larger ones."], "doubts": ["Some of these results are doubtful; see the notes after them."], "values": [{"quantity": "energy to take up the last ligand from its acid", "definition": "[the starting surface] + HCl → [the surface with 1 Cl on its Pb atom and 1 F fewer] + HF", "eV": {"r²SCAN+rVV10": -0.44, "HSE06-D3(BJ)": -0.26, "rev-vdW-DF2": 0.1, "RPBE": 0.78, "ωB97M-V": -0.42}, "agreement": "The 4 methods with dispersion disagree on the sign, and span 0.54 eV, or 123% of r²SCAN+rVV10's value. RPBE, without dispersion, has the opposite sign to r²SCAN+rVV10."}, {"quantity": "energy for the atom to leave with its ligands", "definition": "[the surface with 1 Cl on its Pb atom and 1 F fewer] → [the surface without its Pb atom and 2 F] + PbFCl", "eV": {"r²SCAN+rVV10": 2.9, "HSE06-D3(BJ)": 2.98, "rev-vdW-DF2": 2.85, "RPBE": 1.8, "ωB97M-V": 2.92}, "agreement": "The 4 methods with dispersion agree on the sign, and span 0.13 eV, or 4% of r²SCAN+rVV10's value. RPBE, without dispersion, has the same sign as r²SCAN+rVV10."}, {"quantity": "energy for the atom to leave as its plain halide", "definition": "[the starting surface] → [the surface without its Pb atom and 2 F] + PbF₂", "eV": {"r²SCAN+rVV10": 2.88, "HSE06-D3(BJ)": 3.24, "rev-vdW-DF2": 3.33, "RPBE": 2.96, "ωB97M-V": 2.92}, "agreement": "The 4 methods with dispersion agree on the sign, and span 0.45 eV, or 16% of r²SCAN+rVV10's value. RPBE, without dispersion, has the same sign as r²SCAN+rVV10."}, {"quantity": "energy of the whole removal from this site", "definition": "[the starting surface] + HCl → [the surface without its Pb atom and 2 F] + PbFCl + HF", "eV": {"r²SCAN+rVV10": 2.45, "HSE06-D3(BJ)": 2.73, "rev-vdW-DF2": 2.95, "RPBE": 2.57, "ωB97M-V": 2.5}, "agreement": "The 4 methods with dispersion agree on the sign, and span 0.50 eV, or 20% of r²SCAN+rVV10's value. RPBE, without dispersion, has the same sign as r²SCAN+rVV10."}, {"quantity": "energy of the whole removal from the bulk crystal", "definition": "[one Pb atom's share of the bulk crystal] + HCl → PbFCl + HF", "eV": {"r²SCAN+rVV10": 2.19, "HSE06-D3(BJ)": 1.99, "rev-vdW-DF2": 1.92, "RPBE": 1.04, "ωB97M-V": 2.12}, "agreement": "The 4 methods with dispersion agree on the sign, and span 0.27 eV, or 12% of r²SCAN+rVV10's value. RPBE, without dispersion, has the same sign as r²SCAN+rVV10."}, {"quantity": "energy to take up the last ligand from another reagent", "definition": "[the starting surface] + SiCl₄ → [the surface with 1 Cl on its Pb atom and 1 F fewer] + SiFCl₃", "eV": {"r²SCAN+rVV10": -0.98, "HSE06-D3(BJ)": -0.69, "rev-vdW-DF2": -0.38, "RPBE": 0.31, "ωB97M-V": -0.94}, "agreement": "The 4 methods with dispersion agree on the sign, and span 0.60 eV, or 61% of r²SCAN+rVV10's value. RPBE, without dispersion, has the opposite sign to r²SCAN+rVV10."}, {"quantity": "energy of the whole removal from this site by that reagent", "definition": "[the starting surface] + SiCl₄ → [the surface without its Pb atom and 2 F] + PbFCl + SiFCl₃", "eV": {"r²SCAN+rVV10": 1.91, "HSE06-D3(BJ)": 2.29, "rev-vdW-DF2": 2.47, "RPBE": 2.11, "ωB97M-V": 1.97}, "agreement": "The 4 methods with dispersion agree on the sign, and span 0.56 eV, or 29% of r²SCAN+rVV10's value. RPBE, without dispersion, has the same sign as r²SCAN+rVV10."}], "notes": ["With 1 Cl, 1 of the surface's own F has gone to a new site, and that state's energy includes this, on which the methods can differ much."], "states": {"about": "All of these are r²SCAN+rVV10's, unless a key names another method. An atom's number is its place in the cell, and a bonded neighbour is any atom within about 1.3 times the sum of the covalent radii. A slab's gap and edges are those of the whole thin slab at its k-points, surface states and underside included, so they aren't the material's own. Where a molecule has no bound empty level, its LUMO is a state of its box. The dipole is the whole cell's, and is positive where its positive end is on top. Numbers differ from state to state. Positions are those of the reacting atom, its ligands and their bonded neighbours, or of the atoms around a vacancy, with the vacuum along +z.", "each": [{"state": "the starting surface", "formula": "Pb₂₇F₅₄", "bonded_neighbours_Å": {"Pb26": "F46 2.46, F64 2.48, F66 2.49, F72 2.50, F51 2.57, F37 2.57, F59 2.57"}, "bonds_that_tie_it_to_the_surface_Å": {"Pb26": [2.46, 2.48, 2.49, 2.5, 2.57, 2.57, 2.57]}, "bader_charges_e": {"Pb26": 1.61}, "gap_eV": {"r²SCAN+rVV10": 4.77, "HSE06-D3(BJ)": 5.63}, "band_edges_from_the_vacuum_eV": {"r²SCAN+rVV10": {"highest_filled": -6.68, "lowest_empty": -1.91}, "HSE06-D3(BJ)": {"highest_filled": -7.22, "lowest_empty": -1.59}}, "dipole_e_Å": 0.02, "positions_Å": "Pb26 4.16 7.22 13.39; F37 2.08 8.42 12.50; F46 4.16 7.21 10.93; F51 6.25 8.42 12.49; F59 4.17 4.81 12.49; F64 4.16 9.62 14.04; F66 2.08 6.01 14.03; F72 6.25 6.01 14.04"}, {"state": "the surface with 1 Cl on its Pb atom and 1 F fewer", "formula": "Pb₂₇ClF₅₃", "other_starts_relaxed_by_dft_lie_higher_by_eV": [0.0, 0.0, 0.11], "bonded_neighbours_Å": {"Pb26": "F71 2.40, F65 2.40, F46 2.46, F37 2.50, F51 2.50, F63 2.59, Cl81 3.04"}, "bonds_that_tie_it_to_the_surface_Å": {"Pb26": [2.4, 2.4, 2.46, 2.5, 2.5, 2.59]}, "ligands'_bonds_to_metal_atoms_Å": ["Cl: Cl81–Pb19 3.05, Cl81–Pb25 3.04, Cl81–Pb26 3.04"], "rise_from_its_starting_place_Å": -0.16, "bader_charges_e": {"Pb26": 1.55, "Cl81": -0.76}, "gap_eV": {"r²SCAN+rVV10": 4.44, "HSE06-D3(BJ)": 5.24}, "band_edges_from_the_vacuum_eV": {"r²SCAN+rVV10": {"highest_filled": -6.66, "lowest_empty": -2.22}, "HSE06-D3(BJ)": {"highest_filled": -7.14, "lowest_empty": -1.9}}, "dipole_e_Å": -0.02, "positions_Å": "Pb19 6.26 3.60 13.23; Pb25 2.07 3.60 13.23; Pb26 4.16 7.23 13.23; F37 2.08 8.42 12.53; F46 4.16 7.42 10.78; F51 6.25 8.42 12.54; F63 4.16 9.70 14.01; F65 2.67 5.68 12.17; F71 5.66 5.67 12.17; Cl81 4.16 4.81 15.08"}, {"state": "HCl", "formula": "HCl", "bonded_neighbours_Å": {"H1": "Cl2 1.28"}, "bader_charges_e": {"H1": 0.29, "Cl2": -0.29}}, {"state": "HF", "formula": "HF", "bonded_neighbours_Å": {"H1": "F2 0.92"}, "bader_charges_e": {"H1": 0.72, "F2": -0.72}}, {"state": "the surface without its Pb atom and 2 F", "formula": "Pb₂₆F₅₂", "other_starts_relaxed_by_dft_lie_higher_by_eV": [0.0, 0.25, 0.3, 0.65], "bonded_neighbours_Å": {"F50": "Pb20 2.33, Pb26 2.54, Pb12 2.54", "F45": "Pb12 2.37, Pb16 2.39, Pb5 2.52", "F58": "Pb25 2.28, Pb16 2.54, Pb19 2.54", "F63": "Pb26 2.42, Pb24 2.44", "Pb12": "F45 2.37, F35 2.44, F46 2.49, F50 2.54, F53 2.55, F48 2.58", "Pb26": "F53 2.32, F63 2.42, F42 2.43, F28 2.47, F50 2.54", "Pb16": "F45 2.39, F47 2.47, F58 2.54, F33 2.54, F48 2.55, F57 2.61", "Pb19": "F60 2.29, F57 2.37, F69 2.42, F62 2.50, F67 2.51, F58 2.54"}, "gap_eV": {"r²SCAN+rVV10": 4.49, "HSE06-D3(BJ)": 5.12}, "dipole_e_Å": 0.52, "positions_Å": "Pb12 6.17 8.35 10.04; Pb16 4.12 4.87 10.03; Pb19 6.11 3.58 13.36; Pb26 6.07 10.81 13.14; F45 4.17 7.19 10.60; F50 6.45 8.37 12.56; F58 3.92 4.55 12.54; F63 3.94 10.31 12.09"}, {"state": "PbFCl", "formula": "PbClF", "bonded_neighbours_Å": {"Pb1": "F2 2.04, Cl3 2.46"}, "bader_charges_e": {"Pb1": 1.3, "F2": -0.71, "Cl3": -0.59}, "homo_lumo_gap_eV": {"r²SCAN+rVV10": 4.05, "HSE06-D3(BJ)": 4.77}, "positions_Å": "Pb1 9.18 8.38 8.57; F2 8.83 6.90 7.21; Cl3 6.84 9.11 8.78"}, {"state": "PbF₂", "formula": "PbF₂", "bonded_neighbours_Å": {"Pb1": "F2 2.04, F3 2.04"}, "bader_charges_e": {"Pb1": 1.42, "F3": -0.71}}, {"state": "SiCl₄", "formula": "SiCl₄", "bonded_neighbours_Å": {"Si1": "Cl3 2.02, Cl2 2.02, Cl5 2.02, Cl4 2.02"}, "bader_charges_e": {"Si1": 3.03, "Cl5": -0.76}}, {"state": "SiFCl₃", "formula": "SiCl₃F", "bonded_neighbours_Å": {"Si1": "F2 1.57, Cl3 2.01, Cl4 2.01, Cl5 2.01"}, "bader_charges_e": {"Si1": 3.14, "F2": -0.86, "Cl5": -0.76}}]}, "notes_on_the_results": {"doubts": ["With a first anionic ligand this site rebuilds locally, which in three cases gained only 0.1 to 0.2 eV in r²SCAN+rVV10. The other methods probably differ mostly over that, and not over the exchange. The vacancy rebuilds likewise.", "Against the bulk crystal the vacancy costs 0.27 eV in r²SCAN+rVV10 but 0.74 in HSE06-D3(BJ), so its form may be peculiar to the former."]}, "run_times": ["r²SCAN+rVV10 relaxation in our DFT code, with the learned potential PET-MAD choosing the steps, 14 runs (78 to 81 atoms): 27 to 124 s each on 16 vCPUs (AMD EPYC, Intel Xeon).", "r²SCAN+rVV10 single point in our DFT code, with a search for lower electronic states, 14 runs (78 to 81 atoms): 44 to 142 s each on 16 vCPUs (AMD EPYC, AMD EPYC 9755, Intel Xeon, Intel Xeon 6975P-C).", "search for low forms with the learned potential PET-MAD and D3(BJ), 5 runs (78 to 81 atoms): 880 to 4,477 s each on 16 vCPUs (AMD EPYC, Intel Xeon).", "search for low forms with the learned potential PET-MAD and D3(BJ) (81 atoms): 1,565 s on 32 vCPUs (AMD EPYC).", "rev-vdW-DF2 single point in our DFT code, with a search for lower electronic states, 4 runs (78 to 81 atoms): 28 to 78 s each on 16 vCPUs (AMD EPYC, Intel Xeon, Intel Xeon 6975P-C).", "RPBE single point in our DFT code, with a search for lower electronic states, 4 runs (78 to 81 atoms): 20 to 96 s each on 16 vCPUs (AMD EPYC, Intel Xeon, Intel Xeon 6975P-C).", "HSE06-D3(BJ) single point in our DFT code, with a search for lower electronic states (81 atoms): 15 s on one H200.", "ωB97M-V single point in our DFT code, with a search for lower electronic states (81 atoms): 24 s on one H200.", "HSE06-D3(BJ) single point in our DFT code, with a search for lower electronic states (81 atoms): 13 s on one H100.", "ωB97M-V single point in our DFT code, with a search for lower electronic states (81 atoms): 26 s on one H100.", "search for a molecule's low forms with the learned potential OrbMol-v2, 6 runs (2 to 5 atoms): 9 to 18 s each on 8 vCPUs (AMD EPYC).", "r²SCAN+rVV10 relaxation of a molecule in our DFT code, with the learned potential OrbMol-v2 choosing the steps, 6 runs (2 to 5 atoms): 12 to 31 s each on 16 vCPUs (AMD EPYC).", "r²SCAN+rVV10 single point of a molecule in our DFT code, with a search for lower electronic states, 6 runs (2 to 5 atoms): 31 to 156 s each on 8 vCPUs (AMD EPYC, Intel Xeon).", "rev-vdW-DF2 single point of a molecule in our DFT code, with a search for lower electronic states, 6 runs (2 to 5 atoms): 18 to 75 s each on 8 vCPUs (AMD EPYC, Intel Xeon).", "RPBE single point of a molecule in our DFT code, with a search for lower electronic states, 6 runs (2 to 5 atoms): 9 to 48 s each on 8 vCPUs (AMD EPYC, Intel Xeon).", "HSE06-D3(BJ) single point of a molecule in our DFT code, with a search for lower electronic states, 6 runs (2 to 5 atoms): 17 to 89 s each on 8 vCPUs (AMD EPYC, Intel Xeon).", "ωB97M-V single point of a molecule in our DFT code, with a search for lower electronic states, 6 runs (2 to 5 atoms): 59 to 248 s each on 8 vCPUs (AMD EPYC, Intel Xeon).", "HSE06-D3(BJ) single point in our DFT code, with a search for lower electronic states, 2 runs (78 atoms): 215 to 240 s each on 16 vCPUs (AMD EPYC, Intel Xeon).", "ωB97M-V single point in our DFT code, with a search for lower electronic states, 2 runs (78 atoms): 527 to 696 s each on 16 vCPUs (AMD EPYC).", "r²SCAN+rVV10 single point of the bulk crystal in our DFT code, with a search for lower electronic states (3 atoms): 4 s on 16 vCPUs (AMD EPYC).", "rev-vdW-DF2 single point of the bulk crystal in our DFT code, with a search for lower electronic states (3 atoms): 3 s on 16 vCPUs (AMD EPYC).", "RPBE single point of the bulk crystal in our DFT code, with a search for lower electronic states (3 atoms): 3 s on 16 vCPUs (AMD EPYC).", "HSE06-D3(BJ) single point of the bulk crystal in our DFT code, with a search for lower electronic states (3 atoms): 36 s on 16 vCPUs (AMD EPYC).", "ωB97M-V single point of the bulk crystal in our DFT code, with a search for lower electronic states (3 atoms): 15 s on one H200."]}